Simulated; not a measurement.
{"formula": "HfTi2Ni3PdAs4", "space_group": "Pm", "property": "plasma frequency and Fermi velocity", "method": {"name": "r²SCAN", "program": "The DFT code and BoltzTraP2 26.3.1", "known_error": "In our tests on 28 metals, its plasma frequencies missed the measured ones by 13% in the median and were mostly too high, most of all in the magnets Fe and FeSn, at 1.7 and 2.6 times the measured."}, "notes": ["BoltzTraP2 interpolated the bands from 893 irreducible k-points. The sums over the Fermi surface are at 300 K, without spin–orbit coupling. The plasma frequency is Drude's, unscreened. All electrons are taken to have one mean free path λ, which isn't calculated. Correlations that make electrons heavier are left out."], "caution": "Some of these results are doubtful; see the notes after them.", "structure": {"cell": {"a": 6.295, "b": 3.729, "c": 7.221, "beta": 91.07}, "sites": [["Hf", "1a", 0, 0, 0], ["Ti", "1a", 0.4936, 0, 0.1408], ["Ti", "1b", 0.9308, 0.5, 0.6317], ["Ni", "1a", 0.0904, 0, 0.381], ["Ni", "1a", 0.5923, 0, 0.7627], ["Ni", "1b", 0.3082, 0.5, 0.8814], ["Pd", "1b", 0.8252, 0.5, 0.2584], ["As", "1a", 0.224, 0, 0.6835], ["As", "1a", 0.6845, 0, 0.4563], ["As", "1b", 0.2334, 0.5, 0.2172], ["As", "1b", 0.69, 0.5, 0.9298]], "relaxed_in": "r²SCAN", "starting_structure": "a calculated one from the Open Quantum Materials Database"}, "values": {"plasma_frequency_eV": 0.93, "rms_fermi_velocity_1e5_m_per_s": 1.64, "resistivity_times_mean_free_path_1e-16_ohm_m2": 101, "lowest_plasma_frequency_eV": 0.63, "highest_plasma_frequency_eV": 1.13, "resistivity_times_mean_free_path_along_best_axis_1e-16_ohm_m2": 64.3, "resistivity_times_mean_free_path_along_worst_axis_1e-16_ohm_m2": 226}, "ground_state": {"method": "r²SCAN", "program": "dft", "energy_above_hull_meV_per_atom": 33, "magnetic_order": "none"}, "notes_on_the_results": {"notes": ["The plasma frequency is 1.13 eV along b, 0.96 at 16° from the normal to the ab plane and 0.63 at 16° from a, with a root mean square of 0.93. On their own k-mesh, these sums have 0.19 states per eV and atom at the Fermi level.", "The resistivity times λ is 64.3 × 10⁻¹⁶ Ω m² along b, 103 at 13° from the normal to the ab plane and 226 at 13° from a, with a harmonic mean of 101.", "In this method it has few carriers, whose number rests on a slight overlap of the bands, so these figures are only rough.", "The remaining notes are on the crystal's structure and ground state.", "The ground state's bands, in r²SCAN, touch or overlap only slightly, and that functional can close a real gap."]}, "run_times": {"this_property": ["r²SCAN single point with band energies, 5 runs (11 atoms, 280 k-points): from 21 s (bands at 342 k-points) to 47 s (bands at 320 k-points) on 16 vCPUs, summing to 2.6 min.", "BoltzTraP2, band interpolation and Boltzmann transport, 3 runs (11 atoms, 5 bands): from 2 s (124 irreducible k-points) to 5 s (893 irreducible k-points) on 4 vCPUs (Intel Xeon), summing to 11 s.", "Together these used 43 vCPU-minutes."]}}